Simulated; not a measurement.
{"material": "amorphous Zr₅₄Ta₄₆", "family": "amorphous metals", "design": {"base": "Zr", "second": "Ta", "second_percent": 46, "third": null, "third_percent": 0, "fourth": null, "fourth_percent": 0}, "nominal_atomic_percent": {"Ta": 46.0, "Zr": 54.0}, "method": "The learned potential PET-MAD-S 1.6 cooled 6 melts of about 100 atoms (starting temperature 2200 to 2700 K) at 20 to 170 K/ps, with its pressure corrected to DFT's, to 45% of their starting temperature, and then to 300 K in a few ps. r²SCAN then relaxed each glass's atoms and volume at 0 K. So fast a quench leaves more disorder than a real glass has, and the composition may really crystallise or unmix. VASP then calculated the cells in r²SCAN at one k-point, without spin. A cell counts as relaxed if no force is over 0.15 eV/Å. For the moduli, our DFT code relaxed the atoms of each cell further, to a tolerance of 0.01 eV/Å, in r²SCAN at one k-point, at VASP's volume and with spin treated as in VASP. In the cells that gave moduli, atoms moved by up to 1.15 Å, so some of the moduli are of a slightly different structure from the other values'. Our DFT code then relaxed the atoms again under each of six strains, at ±1%. A cell gives no moduli if an atom then moves by over 0.15 Å. The cells that stay elastic may be stiffer than the others. A standard error from two or three cells can be far too small. One k-point is coarse for a metal, so a finer mesh could move the moduli either way. The moduli are Voigt's averages, an upper bound. Neighbours are counted within the mean of their solid-angle shells, and their means are over the atoms. The mean bond length averages each kind of bond's median. The formation energy is from the elements' crystals and molecules, whose runs had their own cutoff and k-meshes, with no correction.", "check_against_measurements": {"summary": "Against measurements on amorphous metals, this method's mean error, and its root-mean-square error in a change, were: density 3% high and 9% (31 cases); Young's modulus 9% low and 17% (58 cases, and 2 with no value). Over amorphous materials of all sorts, they were 1% high and 2% for 50 bond lengths, and 1% high and 13% for 53 coordination numbers. No formation energy or thermal conductivity was compared. Magnetisations were compared almost only for alloys rich in Fe, Co and Ni. The spins start parallel, so a dilute alloy can keep a moment here and really be no ferromagnet, as Co₄₅Y₅₅ did, with 0.12 T. Moduli for which DFT relaxed the atoms under strain, as here, weren't compared with measurements. In those that were, a learned potential proposed how the atoms shift, which relaxes them less fully, and so gives stiffer values. So this record's method is probably further below measured moduli, on average, than that comparison shows.", "properties": {"density": {"bar": "missed, with an error in a change of 9%, against a bar of 5.5% and 80% for predicting no change", "least_change_taken_as_resolved": "10%"}, "Young's modulus": {"bar": "unchecked", "least_change_taken_as_resolved": "22%"}}}, "density_g_per_cm3": {"mean": 10.466, "standard_error": 0.009, "cells": 6}, "youngs_modulus_gpa": {"mean": 70.865, "standard_error": 1.081, "cells": 3}, "mean_coordination": {"mean": 12.46, "standard_error": 0.062, "cells": 6}, "mean_bond_length_angstrom": {"mean": 3.107, "standard_error": 0.004, "cells": 6}, "formation_energy_ev_per_atom": {"mean": 0.183, "standard_error": 0.004, "cells": 6}, "reuss_lower_bound_on_youngs_modulus_gpa": 67.764, "neighbours": {"Ta": {"Ta": {"number": 5.312, "median_distance_angstrom": 2.938}, "Zr": {"number": 6.764, "median_distance_angstrom": 3.097}}, "Zr": {"Ta": {"number": 5.762, "median_distance_angstrom": 3.097}, "Zr": {"number": 7.025, "median_distance_angstrom": 3.233}}}, "notes_on_the_results": {"remarks": ["3 of the 6 melts showed Bragg peaks at first, and ended amorphous only when cooled again, faster.", "Cell 1 gave no elastic constants. An atom moved by over 0.15 Å under a strain of 1%, which doesn't count as elastic.", "Cell 2 gave no elastic constants. An atom moved by over 0.15 Å under a strain of 1%, which doesn't count as elastic.", "Cell 3 gave no elastic constants. An atom moved by over 0.15 Å under a strain of 1%, which doesn't count as elastic."]}, "run_times": ["tight r²SCAN relaxation in our DFT code, 6 runs (100 atoms): 47 to 170 s each on 16 vCPUs (AMD EPYC, Intel Xeon).", "r²SCAN relaxations in our DFT code at a strain of each sign, 26 runs (100 atoms): 78 to 305 s each on 16 vCPUs (AMD EPYC, Intel Xeon)."]}